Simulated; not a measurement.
{"material": "NiZn on Si(111)", "family": "metallic compounds on silicon and germanium", "design": {"semiconductor": "Si", "face": "(111)", "contact": "NiZn"}, "name": "NiZn on Si(111)", "semiconductor": "Si", "semiconductor_face": "(111)", "contact": "NiZn", "contact_structure": "relaxed from COD 1538139", "contact_space_group": "P4/mmm", "spin": "none, so any magnetic order is left out", "terminating_element": null, "segregated_element": null, "method": "Periodic cells of alternating semiconductor and contact, each with two interfaces and its own orientation of the contact, which takes the strain. The learned potential PET-MAD chose each cell's endings and arrangement. Our DFT code then relaxed all but the semiconductor's middle in r²SCAN (PAW, 480 eV). A barrier joins r²SCAN's Fermi level to the bulk's HSE06 band edges through the electrostatic potential in that middle, with spin–orbit coupling in the valence edge. It and the interface energy are means of the cell's two interfaces. The interface energy is against the bulk semiconductor and the strained contact, whose strain energy is the learned potential's, at the chemical potentials given, which are in the middle of any range that is left free, and against the pure element for any added atoms. That with no reservoir has each cell at the potentials that favour it least, of those that the two crystals allow. A relaxation has settled once its forces are under 0.12 eV/Å and the next step promises under 0.03 eV, or once they are under 0.35 eV/Å and two steps have gained under 0.03 eV.", "check_against_measurements": {"summary": "This method failed its comparison with measurements on such contacts. Against published barriers of 12 compound contacts on Si and Ge, half of them sputtered nitrides and most with one reading, it was 0.30 eV off (root mean square). The difference between two contacts was 0.36 eV off, which is worse than the 0.26 eV of predicting none, and had the right sign in only 7 of 18 pairs that differ by 0.2 eV or more. Three of the nitrides, including the worst miss, had an amorphous layer at the interface, which the calculation lacks, but it fails without them too. SiGe and interface energies are unchecked. So these values are this method's, and aren't known to be a real contact's.", "properties": {}}, "notes": ["every interface is clean and at 0 K; the search lets the outer 3 to 4 Å of each crystal mix, which for a reactive metal can take up most or all of the contact, as that may be only 11 Å thick", "the search is short and can miss the lowest arrangement, and the barriers have no image lowering or band bending", "the k-mesh is shifted to leave out the zone's centre, so states at a band's very edge aren't sampled; a negative barrier means that the Fermi level lies in the band, and its size is rough", "VASP supplied the band edges' small steps from the k-mesh to the true extrema, and the spin–orbit shift"], "caution": "Some of these results are doubtful; see the notes after them.", "electron_barrier_eV": 0.58, "hole_barrier_eV": 0.54, "hse06_band_gap_eV": 1.12, "interface_energy_J_per_m2": 0.09, "interface_energy_with_no_reservoir_J_per_m2": 0.42, "values_are": "means over the cells", "cells_without_a_result": 0, "barrier_standard_error_eV": 0.07, "barrier_standard_error_is": "from the 0.14 eV by which such a contact's cells usually scatter", "chemical_potentials_against_the_elements_eV": {"Si": 0.0, "Ni": -0.25, "Zn": -0.25}, "cells": [{"contact_face": "(100)", "contact_strains_percent": [4.2, -4.7], "area_angstrom2": 51.3, "formula": "Ni40Si62Zn30", "electron_barrier_eV": 0.46, "hole_barrier_eV": 0.66, "interface_energy_J_per_m2": -0.16, "rough_electron_barriers_at_the_semiconductors_upper_and_lower_faces_from_the_field_in_its_middle_eV": [0.31, 0.61], "depth_of_the_deepest_atom_whose_bonding_differs_from_the_bulks_angstrom": 3.9, "k_mesh": [4, 4, 1], "largest_force_eV_per_angstrom": 0.06, "relaxation_settled": true, "thickest_mixed_layer_angstrom": 1.4, "contact_atoms": 70, "contact_atoms_over_3.6_angstrom_from_the_semiconductors": 42, "structure_from_the_learned_potential": {"lattice_angstrom": [[0.0, 6.662, 0.0], [-7.693, 0.0, 0.0], [-1.39, 1.831, 38.341]], "species": ["Ni", "Ni", "Ni", "Ni", "Ni", "Ni", "Zn", "Zn", "Zn", "Zn", "Zn", "Zn", "Ni", "Ni", "Ni", "Ni", "Si", "Si", "Si", "Si", "Ni", "Ni", "Ni", "Ni", "Si", "Si", "Si", "Si", "Si", "Si", "Si", "Si", "Si", "Si", "Si", "Si", "Si", "Si", "Si", "Si", "Si", "Si", "Si", "Si", "Si", "Si", "Si", "Si", "Si", "Si", "Si", "Si", "Si", "Si", "Si", "Si", "Si", "Si", "Si", "Si", "Si", "Si", "Si", "Si", "Si", "Si", "Si", "Si", "Si", "Si", "Si", "Si", "Si", "Si", "Si", "Si", "Ni", "Ni", "Si", "Si", "Si", "Si", "Si", "Si", "Ni", "Ni", "Ni", "Ni", "Ni", "Ni", "Zn", "Zn", "Zn", "Zn", "Zn", "Zn", "Ni", "Ni", "Ni", "Ni", "Ni", "Ni", "Zn", "Zn", "Zn", "Zn", "Zn", "Zn", "Ni", "Ni", "Ni", "Ni", "Ni", "Ni", "Zn", "Zn", "Zn", "Zn", "Zn", "Zn", "Ni", "Ni", "Ni", "Ni", "Ni", "Ni", "Zn", "Zn", "Zn", "Zn", "Zn", "Zn"], "cartesian_positions_angstrom": [[-4.055, 6.642, -15.73], [-1.597, 3.31, -15.73], [-6.56, 3.305, -15.708], [-6.761, 6.635, -15.7], [-4.143, 3.286, -15.718], [-1.468, 6.62, -15.707], [-2.844, 4.961, -14.41], [-2.783, 1.588, -14.397], [-5.378, 5.137, -14.393], [-0.251, 1.846, -14.38], [-5.412, 1.424, -14.29], [-0.23, 4.724, -14.271], [-3.891, 6.62, -12.924], [-1.846, 3.296, -12.92], [-5.916, 3.323, -12.917], [-7.579, 6.662, -12.911], [-3.872, 2.24, -12.142], [-1.887, 5.568, -12.096], [-5.771, 5.555, -11.878], [-7.692, 2.223, -11.836], [-3.827, 4.434, -11.598], [-1.944, 1.109, -11.584], [-5.743, 1.134, -11.511], [-0.016, 4.468, -11.49], [-3.809, 0.034, -10.603], [-1.965, 3.36, -10.599], [-5.702, 3.344, -10.585], [-0.039, 0.012, -10.578], [-1.924, 3.329, -8.243], [-3.835, 6.659, -8.246], [-5.759, 3.333, -8.234], [-7.69, 6.665, -8.229], [-7.69, 4.44, -7.465], [-5.76, 1.11, -7.464], [-1.92, 1.111, -7.459], [-3.84, 4.442, -7.458], [-5.77, 1.11, -5.104], [0.0, 4.442, -5.104], [-1.923, 1.11, -5.104], [-3.846, 4.442, -5.104], [-3.846, 2.221, -4.318], [-5.77, 5.552, -4.318], [0.0, 2.221, -4.318], [-1.923, 5.552, -4.318], [-3.846, 2.221, -1.963], [-5.77, 5.552, -1.963], [0.0, 2.221, -1.963], [-1.923, 5.552, -1.963], [-1.923, 3.331, -1.178], [-3.846, 6.662, -1.178], [-5.77, 3.331, -1.178], [0.0, 6.662, -1.178], [-1.923, 3.331, 1.178], [-3.846, 6.662, 1.178], [-5.77, 3.331, 1.178], [0.0, 6.662, 1.178], [0.0, 4.442, 1.963], [-1.923, 1.11, 1.963], [-3.846, 4.442, 1.963], [-5.77, 1.11, 1.963], [0.0, 4.442, 4.318], [-1.923, 1.11, 4.318], [-3.846, 4.442, 4.318], [-5.77, 1.11, 4.318], [-5.77, 5.552, 5.104], [0.0, 2.221, 5.104], [-1.923, 5.552, 5.104], [-3.846, 2.221, 5.104], [-7.66, 2.265, 7.409], [-5.678, 5.571, 7.415], [-1.719, 5.668, 7.505], [-3.785, 2.291, 7.506], [-1.847, 3.386, 8.226], [-3.818, 0.01, 8.273], [-5.886, 3.412, 8.311], [-7.459, 0.11, 8.288], [-4.679, 1.88, 9.575], [-2.558, 5.247, 9.64], [-1.601, 3.344, 10.598], [-6.795, 0.159, 10.611], [-6.556, 3.426, 10.633], [-4.105, 6.672, 10.726], [-4.082, 3.689, 10.798], [-1.548, 0.147, 10.956], [-0.343, 4.964, 11.708], [-2.945, 1.825, 11.744], [-0.315, 1.899, 11.77], [-5.508, 5.223, 11.802], [-5.506, 1.697, 11.876], [-2.859, 5.148, 12.07], [-6.754, 3.476, 13.331], [-6.803, 0.117, 13.33], [-1.631, 3.409, 13.354], [-4.217, 3.445, 13.358], [-4.202, 0.155, 13.374], [-1.633, 0.204, 13.43], [-5.495, 1.8, 14.66], [-0.365, 5.118, 14.66], [-2.915, 5.121, 14.668], [-5.492, 5.13, 14.665], [-0.337, 1.811, 14.696], [-2.941, 1.817, 14.719], [-4.208, 0.126, 16.005], [-4.213, 3.479, 16.01], [-6.772, 0.124, 15.996], [-6.767, 3.478, 16.003], [-1.639, 0.134, 16.016], [-1.64, 3.47, 16.012], [-5.489, 5.133, 17.339], [-5.491, 1.798, 17.314], [-0.36, 5.131, 17.336], [-0.355, 1.8, 17.333], [-2.922, 5.132, 17.332], [-2.925, 1.8, 17.338], [-4.207, 0.138, 18.656], [-4.206, 3.464, 18.656], [-6.77, 0.138, 18.657], [-6.77, 3.464, 18.658], [-1.641, 0.136, 18.662], [-1.641, 3.466, 18.662], [-5.494, 5.129, 19.994], [-5.485, 1.802, 19.966], [-0.346, 5.131, 19.986], [-0.373, 1.8, 19.991], [-2.93, 5.133, 19.97], [-2.914, 1.798, 19.998], [-4.208, 0.141, 21.3], [-4.202, 3.46, 21.302], [-6.77, 0.174, 21.308], [-6.776, 3.426, 21.322], [-1.636, 0.091, 21.328], [-1.64, 3.51, 21.314]]}, "structure_relaxed_in_r2scan": {"lattice_angstrom": [[0.0, 6.662, 0.0], [-7.693, 0.0, 0.0], [-1.403, 1.84, 38.405]], "species": ["Ni", "Ni", "Ni", "Ni", "Ni", "Ni", "Zn", "Zn", "Zn", "Zn", "Zn", "Zn", "Ni", "Ni", "Ni", "Ni", "Si", "Si", "Si", "Si", "Ni", "Ni", "Ni", "Ni", "Si", "Si", "Si", "Si", "Si", "Si", "Si", "Si", "Si", "Si", "Si", "Si", "Si", "Si", "Si", "Si", "Si", "Si", "Si", "Si", "Si", "Si", "Si", "Si", "Si", "Si", "Si", "Si", "Si", "Si", "Si", "Si", "Si", "Si", "Si", "Si", "Si", "Si", "Si", "Si", "Si", "Si", "Si", "Si", "Si", "Si", "Si", "Si", "Si", "Si", "Si", "Si", "Ni", "Ni", "Si", "Si", "Si", "Si", "Si", "Si", "Ni", "Ni", "Ni", "Ni", "Ni", "Ni", "Zn", "Zn", "Zn", "Zn", "Zn", "Zn", "Ni", "Ni", "Ni", "Ni", "Ni", "Ni", "Zn", "Zn", "Zn", "Zn", "Zn", "Zn", "Ni", "Ni", "Ni", "Ni", "Ni", "Ni", "Zn", "Zn", "Zn", "Zn", "Zn", "Zn", "Ni", "Ni", "Ni", "Ni", "Ni", "Ni", "Zn", "Zn", "Zn", "Zn", "Zn", "Zn"], "cartesian_positions_angstrom": [[-4.046, 6.637, -15.747], [-1.598, 3.305, -15.747], [-6.538, 3.297, -15.73], [-6.768, 6.626, -15.725], [-4.136, 3.276, -15.742], [-1.448, 6.61, -15.721], [-2.841, 4.954, -14.421], [-2.77, 1.574, -14.406], [-5.376, 5.133, -14.401], [-0.239, 1.85, -14.382], [-5.416, 1.408, -14.297], [-0.216, 4.703, -14.269], [-3.898, 6.618, -12.91], [-1.841, 3.291, -12.905], [-5.909, 3.323, -12.896], [-7.594, 6.662, -12.89], [-3.872, 2.238, -12.148], [-1.894, 5.565, -12.099], [-5.775, 5.549, -11.876], [-7.694, 2.217, -11.826], [-3.828, 4.442, -11.589], [-1.949, 1.115, -11.576], [-5.745, 1.132, -11.514], [-0.019, 4.467, -11.494], [-3.806, 0.019, -10.599], [-1.977, 3.349, -10.594], [-5.705, 3.333, -10.581], [-0.044, 0.002, -10.574], [-1.931, 3.333, -8.247], [-3.842, 6.662, -8.25], [-5.764, 3.339, -8.239], [-7.697, 6.671, -8.234], [-7.696, 4.442, -7.468], [-5.765, 1.112, -7.467], [-1.928, 1.113, -7.459], [-3.845, 4.444, -7.457], [-5.77, 1.11, -5.104], [0.0, 4.442, -5.104], [-1.923, 1.11, -5.104], [-3.846, 4.442, -5.104], [-3.846, 2.221, -4.318], [-5.77, 5.552, -4.318], [0.0, 2.221, -4.318], [-1.923, 5.552, -4.318], [-3.846, 2.221, -1.963], [-5.77, 5.552, -1.963], [0.0, 2.221, -1.963], [-1.923, 5.552, -1.963], [-1.923, 3.331, -1.178], [-3.846, 6.662, -1.178], [-5.77, 3.331, -1.178], [0.0, 6.662, -1.178], [-1.923, 3.331, 1.178], [-3.846, 6.662, 1.178], [-5.77, 3.331, 1.178], [0.0, 6.662, 1.178], [0.0, 4.442, 1.963], [-1.923, 1.11, 1.963], [-3.846, 4.442, 1.963], [-5.77, 1.11, 1.963], [0.0, 4.442, 4.318], [-1.923, 1.11, 4.318], [-3.846, 4.442, 4.318], [-5.77, 1.11, 4.318], [-5.77, 5.552, 5.104], [0.0, 2.221, 5.104], [-1.923, 5.552, 5.104], [-3.846, 2.221, 5.104], [-7.622, 2.256, 7.422], [-5.658, 5.56, 7.407], [-1.721, 5.681, 7.503], [-3.739, 2.302, 7.468], [-1.814, 3.393, 8.227], [-3.818, 0.03, 8.253], [-5.856, 3.413, 8.34], [-7.447, 0.082, 8.299], [-4.549, 1.91, 9.521], [-2.609, 5.254, 9.624], [-1.633, 3.381, 10.609], [-6.857, 0.127, 10.637], [-6.552, 3.456, 10.64], [-4.12, 6.681, 10.704], [-4.11, 3.683, 10.844], [-1.558, 0.123, 10.96], [-0.336, 4.926, 11.761], [-2.929, 1.821, 11.748], [-0.316, 1.949, 11.728], [-5.512, 5.253, 11.808], [-5.505, 1.653, 11.798], [-2.852, 5.159, 12.066], [-6.735, 3.444, 13.341], [-6.797, 0.144, 13.339], [-1.632, 3.388, 13.366], [-4.207, 3.432, 13.375], [-4.202, 0.168, 13.378], [-1.633, 0.227, 13.44], [-5.492, 1.797, 14.683], [-0.37, 5.117, 14.622], [-2.904, 5.122, 14.663], [-5.492, 5.136, 14.641], [-0.325, 1.816, 14.71], [-2.949, 1.818, 14.731], [-4.206, 0.112, 16.009], [-4.215, 3.494, 16.017], [-6.774, 0.105, 15.997], [-6.765, 3.501, 16.004], [-1.636, 0.138, 16.022], [-1.638, 3.467, 16.016], [-5.486, 5.139, 17.361], [-5.497, 1.797, 17.319], [-0.37, 5.131, 17.349], [-0.343, 1.803, 17.345], [-2.913, 5.132, 17.349], [-2.934, 1.802, 17.353], [-4.207, 0.142, 18.676], [-4.208, 3.462, 18.674], [-6.772, 0.134, 18.676], [-6.77, 3.469, 18.674], [-1.641, 0.147, 18.679], [-1.642, 3.456, 18.682], [-5.494, 5.129, 20.024], [-5.488, 1.803, 19.979], [-0.348, 5.132, 20.001], [-0.375, 1.801, 20.014], [-2.934, 5.135, 19.983], [-2.915, 1.799, 20.03], [-4.211, 0.148, 21.344], [-4.204, 3.456, 21.345], [-6.773, 0.182, 21.35], [-6.779, 3.419, 21.361], [-1.64, 0.079, 21.369], [-1.645, 3.523, 21.358]]}}, {"contact_face": "(001)", "contact_strains_percent": [5.1, 1.1], "area_angstrom2": 76.9, "formula": "Ni53Si91Zn40", "electron_barrier_eV": 0.67, "hole_barrier_eV": 0.44, "interface_energy_J_per_m2": 0.14, "rough_electron_barriers_at_the_semiconductors_upper_and_lower_faces_from_the_field_in_its_middle_eV": [0.78, 0.56], "depth_of_the_deepest_atom_whose_bonding_differs_from_the_bulks_angstrom": 6.3, "k_mesh": [4, 4, 1], "largest_force_eV_per_angstrom": 0.048, "relaxation_settled": true, "thickest_mixed_layer_angstrom": 1.5, "contact_atoms": 93, "contact_atoms_over_3.6_angstrom_from_the_semiconductors": 51, "structure_from_the_learned_potential": {"lattice_angstrom": [[-7.693, 0.0, 0.0], [1.923, -9.993, 0.0], [-3.916, 3.892, 36.394]], "species": ["Ni", "Ni", "Ni", "Ni", "Ni", "Ni", "Ni", "Ni", "Ni", "Ni", "Zn", "Zn", "Zn", "Zn", "Zn", "Zn", "Zn", "Zn", "Zn", "Zn", "Ni", "Ni", "Ni", "Ni", "Ni", "Ni", "Ni", "Ni", "Ni", "Ni", "Si", "Si", "Si", "Si", "Si", "Si", "Si", "Si", "Si", "Si", "Ni", "Ni", "Si", "Si", "Si", "Si", "Si", "Si", "Si", "Si", "Si", "Si", "Si", "Si", "Si", "Si", "Si", "Si", "Si", "Si", "Si", "Si", "Si", "Si", "Si", "Si", "Si", "Si", "Si", "Si", "Si", "Si", "Si", "Si", "Si", "Si", "Si", "Si", "Si", "Si", "Si", "Si", "Si", "Si", "Si", "Si", "Si", "Si", "Si", "Si", "Si", "Si", "Si", "Si", "Si", "Si", "Si", "Si", "Si", "Si", "Si", "Si", "Si", "Si", "Si", "Si", "Si", "Si", "Si", "Si", "Si", "Si", "Si", "Si", "Si", "Si", "Si", "Ni", "Si", "Si", "Si", "Si", "Si", "Si", "Ni", "Ni", "Ni", "Ni", "Ni", "Ni", "Ni", "Ni", "Ni", "Ni", "Zn", "Zn", "Zn", "Zn", "Zn", "Zn", "Zn", "Zn", "Zn", "Zn", "Ni", "Ni", "Ni", "Ni", "Ni", "Ni", "Ni", "Ni", "Ni", "Ni", "Zn", "Zn", "Zn", "Zn", "Zn", "Zn", "Zn", "Zn", "Zn", "Zn", "Ni", "Ni", "Ni", "Ni", "Ni", "Ni", "Ni", "Ni", "Ni", "Ni", "Zn", "Zn", "Zn", "Zn", "Zn", "Zn", "Zn", "Zn", "Zn", "Zn"], "cartesian_positions_angstrom": [[0.066, -7.387, -15.313], [0.075, -3.398, -15.32], [-5.701, -1.436, -15.308], [-5.694, -9.425, -15.302], [-1.848, -5.362, -15.311], [-3.766, -3.402, -15.302], [-1.861, -9.422, -15.298], [-5.684, -5.365, -15.295], [-1.849, -1.443, -15.284], [-3.774, -7.383, -15.295], [-5.716, -7.379, -13.86], [-1.846, -7.366, -13.847], [0.07, -9.433, -13.848], [-3.782, -9.451, -13.83], [0.08, -5.349, -13.801], [-3.753, -5.331, -13.769], [-3.791, -1.459, -13.77], [0.083, -1.465, -13.758], [-5.702, -3.392, -13.743], [-1.833, -3.39, -13.733], [-3.816, -7.385, -12.356], [0.086, -7.414, -12.295], [-5.725, -9.426, -12.237], [-1.835, -9.436, -12.244], [-1.755, -5.31, -12.11], [-5.716, -5.348, -12.116], [-1.862, -1.404, -12.087], [-5.709, -1.508, -11.997], [-3.77, -3.369, -11.93], [0.09, -3.439, -11.878], [-1.876, -7.44, -11.107], [-5.707, -7.414, -10.963], [-3.783, -9.34, -11.068], [-3.741, -5.451, -10.952], [0.072, -9.328, -10.946], [0.034, -1.354, -10.851], [0.139, -5.615, -10.792], [-3.758, -1.322, -10.84], [-1.854, -3.416, -10.685], [-5.679, -3.494, -10.66], [-3.777, -7.359, -9.74], [-1.798, -5.742, -9.555], [0.077, -9.239, -8.556], [-3.792, -9.447, -8.685], [0.018, -0.682, -8.603], [-3.734, -0.634, -8.59], [0.035, -6.874, -8.408], [-1.896, -3.73, -8.286], [-5.664, -3.744, -8.276], [-3.881, -7.528, -7.317], [0.056, -2.673, -7.423], [-5.717, -5.968, -7.411], [-3.785, -2.608, -7.42], [-1.969, -6.117, -7.354], [0.0, -2.221, -5.104], [0.0, -8.883, -5.104], [-3.846, -2.221, -5.104], [-3.846, -8.883, -5.104], [-5.77, -5.552, -5.104], [-1.923, -5.552, -5.104], [-5.77, -1.11, -4.318], [-5.77, -7.773, -4.318], [-1.923, -1.11, -4.318], [-1.923, -7.773, -4.318], [-3.846, -4.442, -4.318], [0.0, -4.442, -4.318], [-5.77, -1.11, -1.963], [-5.77, -7.773, -1.963], [-1.923, -1.11, -1.963], [-1.923, -7.773, -1.963], [-3.846, -4.442, -1.963], [0.0, -4.442, -1.963], [-3.846, 0.0, -1.178], [-3.846, -6.662, -1.178], [0.0, 0.0, -1.178], [0.0, -6.662, -1.178], [-1.923, -3.331, -1.178], [-5.77, -3.331, -1.178], [-3.846, 0.0, 1.178], [-3.846, -6.662, 1.178], [0.0, 0.0, 1.178], [0.0, -6.662, 1.178], [-1.923, -3.331, 1.178], [-5.77, -3.331, 1.178], [0.0, -8.883, 1.963], [-1.923, -5.552, 1.963], [-3.846, -8.883, 1.963], [-5.77, -5.552, 1.963], [0.0, -2.221, 1.963], [-3.846, -2.221, 1.963], [0.0, -8.883, 4.318], [-1.923, -5.552, 4.318], [-3.846, -8.883, 4.318], [-5.77, -5.552, 4.318], [0.0, -2.221, 4.318], [-3.846, -2.221, 4.318], [-5.77, -7.773, 5.104], [0.0, -4.442, 5.104], [-1.923, -7.773, 5.104], [-3.846, -4.442, 5.104], [-5.77, -1.11, 5.104], [-1.923, -1.11, 5.104], [-3.856, -4.426, 7.398], [0.002, -4.399, 7.409], [-1.973, -1.099, 7.432], [-5.731, -1.098, 7.433], [-1.948, -3.318, 8.172], [-5.753, -3.316, 8.173], [-0.056, -6.536, 8.328], [-0.007, -0.253, 8.391], [-3.79, -6.54, 8.36], [-5.771, -7.82, 8.077], [-1.926, -7.789, 7.591], [-3.852, -0.053, 8.459], [-2.048, -3.27, 10.505], [-5.676, -3.339, 10.499], [0.002, -1.363, 10.56], [-3.826, -1.145, 10.51], [-0.053, -5.703, 10.558], [-3.813, -5.705, 10.6], [-5.775, -7.564, 10.584], [-1.928, -7.489, 10.858], [-0.23, -9.614, 10.828], [-3.595, -9.646, 10.833], [-0.004, -3.548, 11.573], [-1.919, -5.306, 11.756], [-5.79, -5.457, 11.67], [-3.868, -3.56, 11.773], [-5.875, -1.596, 11.941], [-1.806, -1.549, 11.962], [-3.921, -7.637, 11.958], [0.071, -7.603, 11.967], [-5.76, -9.496, 11.898], [-1.912, -9.353, 12.346], [-3.849, -1.576, 13.432], [0.008, -5.472, 13.466], [-3.864, -5.491, 13.482], [-1.897, -3.516, 13.494], [-5.806, -3.562, 13.471], [-5.767, -7.48, 13.574], [0.008, -1.547, 13.584], [-1.928, -7.341, 13.585], [-3.932, -9.55, 13.623], [0.1, -9.532, 13.625], [-3.852, -3.51, 15.012], [-1.919, -9.507, 15.003], [-5.736, -1.568, 15.027], [-1.951, -1.548, 15.026], [-5.781, -5.489, 15.037], [-3.851, -7.493, 15.052], [0.004, -7.484, 15.047], [-1.917, -5.444, 15.055], [0.003, -3.542, 15.064], [-5.762, -9.49, 15.144], [-0.026, -9.512, 16.553], [0.002, -5.508, 16.579], [-1.92, -7.493, 16.546], [-3.811, -9.518, 16.556], [0.004, -1.534, 16.543], [-1.936, -3.5, 16.574], [-3.851, -5.492, 16.555], [-5.772, -7.474, 16.572], [-3.843, -1.517, 16.559], [-5.758, -3.519, 16.568], [-1.916, -9.5, 18.065], [-1.931, -5.502, 18.078], [-3.84, -7.503, 18.054], [-5.766, -9.51, 18.031], [-1.914, -1.509, 18.064], [-3.848, -3.515, 18.097], [-5.763, -5.501, 18.092], [-0.004, -7.512, 18.067], [-5.768, -1.517, 18.062], [0.002, -3.508, 18.08], [0.015, -9.506, 19.567], [-0.002, -5.512, 19.583], [-1.928, -7.509, 19.575], [-3.85, -9.5, 19.559], [0.005, -1.499, 19.575], [-1.917, -3.501, 19.591], [-3.846, -5.524, 19.596], [-5.762, -7.518, 19.574], [-3.837, -1.502, 19.575], [-5.776, -3.501, 19.592]]}, "structure_relaxed_in_r2scan": {"lattice_angstrom": [[-7.693, 0.0, 0.0], [1.923, -9.993, 0.0], [-3.919, 3.886, 36.466]], "species": ["Ni", "Ni", "Ni", "Ni", "Ni", "Ni", "Ni", "Ni", "Ni", "Ni", "Zn", "Zn", "Zn", "Zn", "Zn", "Zn", "Zn", "Zn", "Zn", "Zn", "Ni", "Ni", "Ni", "Ni", "Ni", "Ni", "Ni", "Ni", "Ni", "Ni", "Si", "Si", "Si", "Si", "Si", "Si", "Si", "Si", "Si", "Si", "Ni", "Ni", "Si", "Si", "Si", "Si", "Si", "Si", "Si", "Si", "Si", "Si", "Si", "Si", "Si", "Si", "Si", "Si", "Si", "Si", "Si", "Si", "Si", "Si", "Si", "Si", "Si", "Si", "Si", "Si", "Si", "Si", "Si", "Si", "Si", "Si", "Si", "Si", "Si", "Si", "Si", "Si", "Si", "Si", "Si", "Si", "Si", "Si", "Si", "Si", "Si", "Si", "Si", "Si", "Si", "Si", "Si", "Si", "Si", "Si", "Si", "Si", "Si", "Si", "Si", "Si", "Si", "Si", "Si", "Si", "Si", "Si", "Si", "Si", "Si", "Si", "Si", "Ni", "Si", "Si", "Si", "Si", "Si", "Si", "Ni", "Ni", "Ni", "Ni", "Ni", "Ni", "Ni", "Ni", "Ni", "Ni", "Zn", "Zn", "Zn", "Zn", "Zn", "Zn", "Zn", "Zn", "Zn", "Zn", "Ni", "Ni", "Ni", "Ni", "Ni", "Ni", "Ni", "Ni", "Ni", "Ni", "Zn", "Zn", "Zn", "Zn", "Zn", "Zn", "Zn", "Zn", "Zn", "Zn", "Ni", "Ni", "Ni", "Ni", "Ni", "Ni", "Ni", "Ni", "Ni", "Ni", "Zn", "Zn", "Zn", "Zn", "Zn", "Zn", "Zn", "Zn", "Zn", "Zn"], "cartesian_positions_angstrom": [[0.063, -7.384, -15.326], [0.077, -3.404, -15.342], [-5.698, -1.432, -15.323], [-5.691, -9.42, -15.323], [-1.849, -5.359, -15.345], [-3.764, -3.418, -15.338], [-1.86, -9.412, -15.309], [-5.685, -5.353, -15.336], [-1.842, -1.447, -15.301], [-3.769, -7.383, -15.332], [-5.705, -7.363, -13.869], [-1.852, -7.355, -13.843], [0.076, -9.435, -13.862], [-3.783, -9.446, -13.842], [0.084, -5.347, -13.806], [-3.761, -5.343, -13.775], [-3.785, -1.473, -13.786], [0.088, -1.464, -13.776], [-5.692, -3.392, -13.758], [-1.84, -3.397, -13.75], [-3.824, -7.404, -12.341], [0.097, -7.408, -12.288], [-5.724, -9.418, -12.233], [-1.838, -9.454, -12.251], [-1.766, -5.306, -12.116], [-5.712, -5.32, -12.086], [-1.848, -1.428, -12.081], [-5.698, -1.508, -12.008], [-3.774, -3.388, -11.918], [0.088, -3.408, -11.913], [-1.874, -7.45, -11.1], [-5.705, -7.394, -10.943], [-3.78, -9.351, -11.063], [-3.731, -5.476, -10.939], [0.072, -9.328, -10.983], [0.05, -1.353, -10.856], [0.13, -5.582, -10.814], [-3.754, -1.341, -10.85], [-1.845, -3.432, -10.682], [-5.692, -3.471, -10.664], [-3.772, -7.378, -9.72], [-1.746, -5.755, -9.552], [0.062, -9.262, -8.581], [-3.798, -9.465, -8.664], [0.006, -0.696, -8.594], [-3.738, -0.662, -8.584], [0.013, -6.911, -8.35], [-1.89, -3.754, -8.288], [-5.667, -3.758, -8.279], [-3.88, -7.564, -7.283], [0.052, -2.697, -7.416], [-5.715, -5.996, -7.416], [-3.78, -2.64, -7.412], [-1.98, -6.155, -7.34], [0.0, -2.221, -5.104], [0.0, -8.883, -5.104], [-3.846, -2.221, -5.104], [-3.846, -8.883, -5.104], [-5.77, -5.552, -5.104], [-1.923, -5.552, -5.104], [-5.77, -1.11, -4.318], [-5.77, -7.773, -4.318], [-1.923, -1.11, -4.318], [-1.923, -7.773, -4.318], [-3.846, -4.442, -4.318], [0.0, -4.442, -4.318], [-5.77, -1.11, -1.963], [-5.77, -7.773, -1.963], [-1.923, -1.11, -1.963], [-1.923, -7.773, -1.963], [-3.846, -4.442, -1.963], [0.0, -4.442, -1.963], [-3.846, 0.0, -1.178], [-3.846, -6.662, -1.178], [0.0, 0.0, -1.178], [0.0, -6.662, -1.178], [-1.923, -3.331, -1.178], [-5.77, -3.331, -1.178], [-3.846, 0.0, 1.178], [-3.846, -6.662, 1.178], [0.0, 0.0, 1.178], [0.0, -6.662, 1.178], [-1.923, -3.331, 1.178], [-5.77, -3.331, 1.178], [0.0, -8.883, 1.963], [-1.923, -5.552, 1.963], [-3.846, -8.883, 1.963], [-5.77, -5.552, 1.963], [0.0, -2.221, 1.963], [-3.846, -2.221, 1.963], [0.0, -8.883, 4.318], [-1.923, -5.552, 4.318], [-3.846, -8.883, 4.318], [-5.77, -5.552, 4.318], [0.0, -2.221, 4.318], [-3.846, -2.221, 4.318], [-5.77, -7.773, 5.104], [0.0, -4.442, 5.104], [-1.923, -7.773, 5.104], [-3.846, -4.442, 5.104], [-5.77, -1.11, 5.104], [-1.923, -1.11, 5.104], [-3.855, -4.418, 7.388], [0.004, -4.384, 7.397], [-1.978, -1.086, 7.432], [-5.728, -1.085, 7.435], [-1.945, -3.309, 8.163], [-5.753, -3.307, 8.166], [-0.047, -6.511, 8.321], [-0.01, -0.23, 8.391], [-3.797, -6.52, 8.351], [-5.765, -7.796, 8.017], [-1.924, -7.766, 7.592], [-3.854, -0.031, 8.441], [-2.031, -3.282, 10.495], [-5.685, -3.362, 10.495], [-0.004, -1.385, 10.559], [-3.828, -1.135, 10.482], [-0.046, -5.708, 10.571], [-3.824, -5.7, 10.614], [-5.759, -7.531, 10.625], [-1.92, -7.499, 10.892], [-0.263, -9.608, 10.852], [-3.557, -9.63, 10.856], [-0.001, -3.534, 11.577], [-1.922, -5.278, 11.731], [-5.797, -5.425, 11.696], [-3.863, -3.542, 11.756], [-5.848, -1.597, 11.926], [-1.839, -1.552, 11.952], [-3.905, -7.659, 11.962], [0.083, -7.632, 11.951], [-5.755, -9.518, 11.868], [-1.91, -9.389, 12.416], [-3.852, -1.595, 13.464], [0.001, -5.48, 13.459], [-3.851, -5.491, 13.466], [-1.898, -3.526, 13.501], [-5.801, -3.56, 13.476], [-5.764, -7.487, 13.574], [0.009, -1.554, 13.561], [-1.918, -7.34, 13.581], [-3.944, -9.557, 13.632], [0.119, -9.538, 13.631], [-3.856, -3.526, 15.022], [-1.916, -9.512, 15.04], [-5.746, -1.569, 15.044], [-1.943, -1.552, 15.034], [-5.774, -5.491, 15.029], [-3.843, -7.492, 15.057], [0.004, -7.488, 15.062], [-1.917, -5.45, 15.067], [0.006, -3.539, 15.066], [-5.761, -9.511, 15.165], [-0.016, -9.514, 16.577], [0.01, -5.507, 16.588], [-1.92, -7.488, 16.568], [-3.817, -9.514, 16.577], [0.002, -1.549, 16.569], [-1.932, -3.502, 16.59], [-3.855, -5.497, 16.571], [-5.766, -7.477, 16.58], [-3.843, -1.537, 16.577], [-5.76, -3.526, 16.593], [-1.916, -9.503, 18.069], [-1.93, -5.501, 18.104], [-3.843, -7.497, 18.079], [-5.764, -9.509, 18.062], [-1.914, -1.511, 18.087], [-3.841, -3.534, 18.125], [-5.764, -5.508, 18.125], [0.0, -7.505, 18.086], [-5.77, -1.513, 18.082], [-0.002, -3.527, 18.12], [0.008, -9.495, 19.594], [-0.002, -5.525, 19.623], [-1.925, -7.518, 19.607], [-3.842, -9.497, 19.589], [0.004, -1.507, 19.598], [-1.925, -3.502, 19.633], [-3.846, -5.533, 19.639], [-5.763, -7.524, 19.615], [-3.84, -1.507, 19.598], [-5.767, -3.504, 19.624]]}}, {"contact_face": "(100)", "contact_strains_percent": [4.2, 0.1], "area_angstrom2": 89.7, "formula": "Ni61Si106Zn51", "electron_barrier_eV": 0.61, "hole_barrier_eV": 0.51, "interface_energy_J_per_m2": 0.16, "k_mesh": [4, 2, 1], "largest_force_eV_per_angstrom": 0.043, "relaxation_settled": true, "thickest_mixed_layer_angstrom": 0.7, "contact_atoms": 112, "contact_atoms_over_3.6_angstrom_from_the_semiconductors": 69, "structure_from_the_learned_potential": {"lattice_angstrom": [[0.0, 6.662, 0.0], [-13.463, -3.331, 0.0], [1.591, 1.688, 37.817]], "species": ["Ni", "Ni", "Ni", "Ni", "Ni", "Ni", "Ni", "Ni", "Ni", "Ni", "Zn", "Zn", "Zn", "Zn", "Zn", "Zn", "Zn", "Zn", "Zn", "Zn", "Ni", "Ni", "Ni", "Ni", "Ni", "Ni", "Ni", "Ni", "Ni", "Ni", "Si", "Si", "Si", "Si", "Si", "Si", "Si", "Si", "Zn", "Si", "Si", "Si", "Si", "Si", "Si", "Si", "Si", "Si", "Si", "Si", "Si", "Si", "Si", "Si", "Si", "Si", "Si", "Si", "Si", "Si", "Si", "Si", "Si", "Si", "Si", "Si", "Si", "Si", "Si", "Si", "Si", "Si", "Si", "Si", "Si", "Si", "Si", "Si", "Si", "Si", "Si", "Si", "Si", "Si", "Si", "Si", "Si", "Si", "Si", "Si", "Si", "Si", "Si", "Si", "Si", "Si", "Si", "Si", "Si", "Si", "Si", "Si", "Si", "Si", "Si", "Si", "Si", "Si", "Si", "Si", "Si", "Si", "Si", "Si", "Si", "Si", "Si", "Si", "Si", "Si", "Si", "Si", "Si", "Si", "Si", "Si", "Si", "Si", "Si", "Si", "Ni", "Ni", "Si", "Ni", "Ni", "Ni", "Ni", "Si", "Si", "Si", "Si", "Si", "Si", "Ni", "Ni", "Ni", "Ni", "Ni", "Zn", "Zn", "Zn", "Zn", "Zn", "Zn", "Zn", "Zn", "Zn", "Zn", "Ni", "Ni", "Ni", "Ni", "Ni", "Ni", "Ni", "Ni", "Ni", "Ni", "Zn", "Zn", "Zn", "Zn", "Zn", "Zn", "Zn", "Zn", "Zn", "Zn", "Ni", "Ni", "Ni", "Ni", "Ni", "Ni", "Ni", "Ni", "Ni", "Ni", "Zn", "Zn", "Zn", "Zn", "Zn", "Zn", "Zn", "Zn", "Zn", "Zn", "Ni", "Ni", "Ni", "Ni", "Ni", "Ni", "Ni", "Ni", "Ni", "Ni", "Zn", "Zn", "Zn", "Zn", "Zn", "Zn", "Zn", "Zn", "Zn", "Zn"], "cartesian_positions_angstrom": [[-3.865, 1.685, -14.455], [-3.867, 4.961, -14.454], [-9.246, 1.644, -14.441], [-9.248, -1.658, -14.435], [-6.567, 1.663, -14.444], [-6.565, 4.984, -14.441], [-1.151, 4.968, -14.42], [-11.97, 1.652, -14.414], [-1.151, 1.678, -14.422], [-11.967, -1.666, -14.413], [-2.583, -0.006, -13.199], [-10.524, 3.324, -13.175], [-5.173, -0.002, -13.187], [-13.299, 3.325, -13.162], [-10.66, -0.004, -13.157], [-7.9, -0.006, -13.152], [-2.48, 3.32, -13.15], [-5.242, 3.318, -13.148], [-7.906, 3.324, -13.095], [-13.285, -0.004, -12.824], [-1.264, 1.473, -11.699], [-1.258, 5.182, -11.698], [-11.874, -1.897, -11.681], [-11.873, 1.893, -11.669], [-6.488, -1.517, -11.663], [-6.488, 1.517, -11.654], [-9.309, 1.453, -11.637], [-9.319, -1.443, -11.613], [-3.855, 4.794, -11.62], [-3.854, 1.868, -11.571], [-10.991, -0.004, -10.642], [-2.199, 3.332, -10.633], [-5.066, -0.008, -10.631], [-2.654, -0.01, -10.616], [-10.384, 3.325, -10.595], [-5.358, 3.337, -10.574], [-13.313, 3.336, -10.538], [-7.884, 0.004, -10.519], [-7.898, 3.357, -10.559], [-3.833, -0.033, -8.356], [-11.484, 0.002, -8.304], [-9.689, 3.311, -8.276], [-1.928, 3.336, -8.282], [-5.726, 3.327, -8.242], [-13.446, -3.324, -8.207], [-7.704, 0.007, -8.197], [-7.708, 4.422, -7.498], [-13.438, 1.096, -7.496], [-1.927, 1.125, -7.472], [-5.746, 1.106, -7.47], [-3.825, 4.452, -7.451], [-11.547, -2.183, -7.436], [-9.621, 1.118, -7.432], [-7.693, 4.442, -5.104], [-3.846, 4.442, -5.104], [-5.77, 1.11, -5.104], [0.0, 4.442, -5.104], [-1.923, 1.11, -5.104], [-9.616, 1.11, -5.104], [-11.539, -2.221, -5.104], [-5.77, -1.11, -4.318], [-1.923, 5.552, -4.318], [-3.846, 2.221, -4.318], [-11.539, 2.221, -4.318], [0.0, 2.221, -4.318], [-7.693, 2.221, -4.318], [-9.616, -1.11, -4.318], [-5.77, -1.11, -1.963], [-1.923, 5.552, -1.963], [-3.846, 2.221, -1.963], [-11.539, 2.221, -1.963], [0.0, 2.221, -1.963], [-7.693, 2.221, -1.963], [-9.616, -1.11, -1.963], [-3.846, 0.0, -1.178], [0.0, 6.662, -1.178], [-1.923, 3.331, -1.178], [-9.616, 3.331, -1.178], [-11.539, 0.0, -1.178], [-5.77, 3.331, -1.178], [-7.693, 0.0, -1.178], [-3.846, 0.0, 1.178], [0.0, 6.662, 1.178], [-1.923, 3.331, 1.178], [-9.616, 3.331, 1.178], [-11.539, 0.0, 1.178], [-5.77, 3.331, 1.178], [-7.693, 0.0, 1.178], [-1.923, 1.11, 1.963], [-11.539, -2.221, 1.963], [0.0, 4.442, 1.963], [-7.693, 4.442, 1.963], [-9.616, 1.11, 1.963], [-3.846, 4.442, 1.963], [-5.77, 1.11, 1.963], [-1.923, 1.11, 4.318], [-11.539, -2.221, 4.318], [0.0, 4.442, 4.318], [-7.693, 4.442, 4.318], [-9.616, 1.11, 4.318], [-3.846, 4.442, 4.318], [-5.77, 1.11, 4.318], [0.0, 2.221, 5.104], [-9.616, -1.11, 5.104], [-11.539, 2.221, 5.104], [-5.77, -1.11, 5.104], [-7.693, 2.221, 5.104], [-1.923, 5.552, 5.104], [-3.846, 2.221, 5.104], [-7.702, 2.213, 7.45], [-1.935, 5.548, 7.453], [-5.773, -1.109, 7.461], [-13.446, -1.101, 7.463], [-3.848, 2.206, 7.466], [-9.639, -1.106, 7.47], [-11.543, 2.21, 7.474], [-5.781, 3.326, 8.207], [-13.474, 3.33, 8.214], [-1.916, 3.325, 8.218], [-7.706, -0.006, 8.23], [-9.617, 3.328, 8.234], [-3.849, -0.012, 8.261], [-11.544, 0.01, 8.308], [-5.872, 3.313, 10.551], [-0.157, 0.075, 10.543], [-9.436, 3.408, 10.565], [-1.869, 3.307, 10.567], [-7.729, -0.051, 10.582], [-3.85, -0.015, 10.629], [-11.559, 0.002, 10.693], [-3.86, 2.183, 11.39], [-5.797, -1.125, 11.486], [-11.562, -2.349, 11.477], [-1.892, 5.558, 11.562], [-7.729, 2.228, 11.574], [-9.612, -1.127, 11.603], [-0.025, 2.234, 11.643], [-3.851, 4.425, 11.719], [-5.763, 1.102, 11.881], [-9.741, 1.139, 11.867], [-13.378, 1.134, 11.929], [-1.973, 1.114, 11.952], [-7.677, 4.424, 12.12], [-10.073, 3.239, 12.822], [-13.109, 3.25, 12.82], [-7.703, 0.03, 12.865], [-5.583, 3.337, 12.878], [-2.092, 3.348, 12.885], [-3.684, 1.738, 14.081], [-11.69, -1.649, 14.072], [-11.664, 1.654, 14.099], [-3.621, 4.996, 14.187], [-9.085, -1.549, 14.2], [-6.262, -1.451, 14.226], [-0.864, 1.675, 14.198], [-0.977, 5.063, 14.22], [-8.992, 1.607, 14.265], [-6.356, 1.55, 14.307], [-10.324, 3.348, 15.47], [-5.044, 3.352, 15.494], [-7.643, 3.377, 15.509], [-13.052, 3.338, 15.486], [-2.229, 3.328, 15.503], [-12.996, 0.011, 15.527], [-2.33, 0.049, 15.542], [-10.433, -0.003, 15.581], [-7.704, -0.006, 15.591], [-4.868, 0.024, 15.608], [-11.708, -1.69, 16.808], [-11.702, 1.714, 16.807], [-0.917, 1.676, 16.819], [-0.927, 5.02, 16.814], [-3.622, 1.747, 16.812], [-3.609, 4.963, 16.821], [-6.321, 1.681, 16.856], [-6.309, 5.026, 16.843], [-9.018, 1.701, 16.838], [-9.026, -1.67, 16.837], [-13.046, 3.343, 18.135], [-13.039, 0.017, 18.133], [-2.287, 0.022, 18.129], [-2.257, 3.344, 18.138], [-4.957, 0.019, 18.158], [-4.973, 3.352, 18.147], [-7.676, 0.011, 18.155], [-7.662, 3.354, 18.146], [-10.359, 0.015, 18.15], [-10.368, 3.345, 18.145], [-11.704, -1.646, 19.449], [-11.702, 1.678, 19.454], [-0.923, 1.678, 19.447], [-0.927, 5.018, 19.44], [-3.619, 1.688, 19.447], [-3.617, 5.012, 19.444], [-6.319, 1.68, 19.455], [-6.317, 5.019, 19.459], [-9.013, 1.685, 19.456], [-9.018, -1.651, 19.461], [-13.036, 3.342, 20.76], [-13.044, 0.02, 20.76], [-2.273, 0.013, 20.748], [-2.271, 3.35, 20.749], [-4.968, 0.016, 20.762], [-4.971, 3.349, 20.757], [-7.668, 0.016, 20.767], [-7.664, 3.347, 20.76], [-10.36, 0.018, 20.77], [-10.365, 3.344, 20.766], [-11.704, -1.648, 22.072], [-11.696, 1.68, 22.112], [-0.92, 1.68, 22.063], [-0.916, 5.015, 22.06], [-3.615, 1.682, 22.059], [-3.629, 5.013, 22.057], [-6.312, 1.681, 22.063], [-6.325, 5.015, 22.078], [-9.019, 1.684, 22.074], [-9.019, -1.65, 22.077]]}, "structure_relaxed_in_r2scan": {"lattice_angstrom": [[0.0, 6.662, 0.0], [-13.463, -3.331, 0.0], [1.588, 1.694, 37.848]], "species": ["Ni", "Ni", "Ni", "Ni", "Ni", "Ni", "Ni", "Ni", "Ni", "Ni", "Zn", "Zn", "Zn", "Zn", "Zn", "Zn", "Zn", "Zn", "Zn", "Zn", "Ni", "Ni", "Ni", "Ni", "Ni", "Ni", "Ni", "Ni", "Ni", "Ni", "Si", "Si", "Si", "Si", "Si", "Si", "Si", "Si", "Zn", "Si", "Si", "Si", "Si", "Si", "Si", "Si", "Si", "Si", "Si", "Si", "Si", "Si", "Si", "Si", "Si", "Si", "Si", "Si", "Si", "Si", "Si", "Si", "Si", "Si", "Si", "Si", "Si", "Si", "Si", "Si", "Si", "Si", "Si", "Si", "Si", "Si", "Si", "Si", "Si", "Si", "Si", "Si", "Si", "Si", "Si", "Si", "Si", "Si", "Si", "Si", "Si", "Si", "Si", "Si", "Si", "Si", "Si", "Si", "Si", "Si", "Si", "Si", "Si", "Si", "Si", "Si", "Si", "Si", "Si", "Si", "Si", "Si", "Si", "Si", "Si", "Si", "Si", "Si", "Si", "Si", "Si", "Si", "Si", "Si", "Si", "Si", "Si", "Si", "Si", "Si", "Ni", "Ni", "Si", "Ni", "Ni", "Ni", "Ni", "Si", "Si", "Si", "Si", "Si", "Si", "Ni", "Ni", "Ni", "Ni", "Ni", "Zn", "Zn", "Zn", "Zn", "Zn", "Zn", "Zn", "Zn", "Zn", "Zn", "Ni", "Ni", "Ni", "Ni", "Ni", "Ni", "Ni", "Ni", "Ni", "Ni", "Zn", "Zn", "Zn", "Zn", "Zn", "Zn", "Zn", "Zn", "Zn", "Zn", "Ni", "Ni", "Ni", "Ni", "Ni", "Ni", "Ni", "Ni", "Ni", "Ni", "Zn", "Zn", "Zn", "Zn", "Zn", "Zn", "Zn", "Zn", "Zn", "Zn", "Ni", "Ni", "Ni", "Ni", "Ni", "Ni", "Ni", "Ni", "Ni", "Ni", "Zn", "Zn", "Zn", "Zn", "Zn", "Zn", "Zn", "Zn", "Zn", "Zn"], "cartesian_positions_angstrom": [[-3.866, 1.692, -14.478], [-3.867, 4.95, -14.469], [-9.24, 1.631, -14.455], [-9.242, -1.65, -14.455], [-6.559, 1.658, -14.454], [-6.567, 4.988, -14.446], [-1.136, 4.97, -14.426], [-11.979, 1.66, -14.42], [-1.157, 1.673, -14.42], [-11.962, -1.678, -14.414], [-2.58, -0.014, -13.216], [-10.516, 3.318, -13.173], [-5.169, -0.01, -13.21], [-13.3, 3.329, -13.162], [-10.66, -0.003, -13.167], [-7.901, -0.006, -13.149], [-2.475, 3.323, -13.165], [-5.246, 3.322, -13.156], [-7.912, 3.319, -13.141], [-13.277, -0.009, -12.767], [-1.273, 1.457, -11.691], [-1.259, 5.195, -11.685], [-11.877, -1.924, -11.673], [-11.884, 1.92, -11.65], [-6.474, -1.503, -11.653], [-6.466, 1.501, -11.66], [-9.327, 1.416, -11.628], [-9.333, -1.406, -11.601], [-3.848, 4.742, -11.622], [-3.848, 1.91, -11.593], [-11.068, -0.005, -10.654], [-2.137, 3.325, -10.638], [-5.047, -0.007, -10.667], [-2.676, -0.015, -10.648], [-10.36, 3.325, -10.592], [-5.377, 3.329, -10.562], [-13.322, 3.346, -10.525], [-7.878, 0.012, -10.513], [-7.896, 3.332, -10.66], [-3.832, -0.027, -8.36], [-11.495, 0.003, -8.308], [-9.711, 3.32, -8.277], [-1.926, 3.338, -8.284], [-5.718, 3.337, -8.234], [-13.455, -3.322, -8.202], [-7.704, 0.01, -8.196], [-7.713, 4.42, -7.5], [-13.44, 1.097, -7.493], [-1.931, 1.126, -7.471], [-5.75, 1.108, -7.469], [-3.818, 4.453, -7.444], [-11.555, -2.182, -7.428], [-9.629, 1.116, -7.434], [-7.693, 4.442, -5.104], [-3.846, 4.442, -5.104], [-5.77, 1.11, -5.104], [0.0, 4.442, -5.104], [-1.923, 1.11, -5.104], [-9.616, 1.11, -5.104], [-11.539, -2.221, -5.104], [-5.77, -1.11, -4.318], [-1.923, 5.552, -4.318], [-3.846, 2.221, -4.318], [-11.539, 2.221, -4.318], [0.0, 2.221, -4.318], [-7.693, 2.221, -4.318], [-9.616, -1.11, -4.318], [-5.77, -1.11, -1.963], [-1.923, 5.552, -1.963], [-3.846, 2.221, -1.963], [-11.539, 2.221, -1.963], [0.0, 2.221, -1.963], [-7.693, 2.221, -1.963], [-9.616, -1.11, -1.963], [-3.846, 0.0, -1.178], [0.0, 6.662, -1.178], [-1.923, 3.331, -1.178], [-9.616, 3.331, -1.178], [-11.539, 0.0, -1.178], [-5.77, 3.331, -1.178], [-7.693, 0.0, -1.178], [-3.846, 0.0, 1.178], [0.0, 6.662, 1.178], [-1.923, 3.331, 1.178], [-9.616, 3.331, 1.178], [-11.539, 0.0, 1.178], [-5.77, 3.331, 1.178], [-7.693, 0.0, 1.178], [-1.923, 1.11, 1.963], [-11.539, -2.221, 1.963], [0.0, 4.442, 1.963], [-7.693, 4.442, 1.963], [-9.616, 1.11, 1.963], [-3.846, 4.442, 1.963], [-5.77, 1.11, 1.963], [-1.923, 1.11, 4.318], [-11.539, -2.221, 4.318], [0.0, 4.442, 4.318], [-7.693, 4.442, 4.318], [-9.616, 1.11, 4.318], [-3.846, 4.442, 4.318], [-5.77, 1.11, 4.318], [0.0, 2.221, 5.104], [-9.616, -1.11, 5.104], [-11.539, 2.221, 5.104], [-5.77, -1.11, 5.104], [-7.693, 2.221, 5.104], [-1.923, 5.552, 5.104], [-3.846, 2.221, 5.104], [-7.704, 2.212, 7.449], [-1.94, 5.548, 7.452], [-5.77, -1.109, 7.464], [-13.448, -1.102, 7.459], [-3.848, 2.206, 7.47], [-9.638, -1.103, 7.467], [-11.545, 2.203, 7.47], [-5.786, 3.323, 8.212], [-13.474, 3.327, 8.198], [-1.914, 3.324, 8.222], [-7.705, -0.011, 8.231], [-9.621, 3.327, 8.218], [-3.847, -0.012, 8.273], [-11.545, 0.001, 8.308], [-5.852, 3.333, 10.549], [-0.139, 0.066, 10.521], [-9.448, 3.408, 10.546], [-1.871, 3.315, 10.56], [-7.718, -0.049, 10.575], [-3.839, -0.011, 10.635], [-11.554, -0.01, 10.681], [-3.864, 2.201, 11.39], [-5.786, -1.12, 11.49], [-11.559, -2.359, 11.431], [-1.87, 5.553, 11.549], [-7.737, 2.223, 11.559], [-9.608, -1.13, 11.582], [-0.032, 2.216, 11.603], [-3.843, 4.425, 11.692], [-5.764, 1.11, 11.854], [-9.736, 1.138, 11.835], [-13.364, 1.127, 11.883], [-1.981, 1.109, 11.925], [-7.669, 4.421, 12.082], [-10.046, 3.244, 12.804], [-13.134, 3.252, 12.8], [-7.693, 0.038, 12.851], [-5.604, 3.328, 12.877], [-2.075, 3.349, 12.875], [-3.684, 1.761, 14.063], [-11.69, -1.673, 14.031], [-11.667, 1.673, 14.083], [-3.624, 4.969, 14.164], [-9.081, -1.531, 14.182], [-6.249, -1.428, 14.215], [-0.861, 1.679, 14.18], [-0.976, 5.062, 14.209], [-8.992, 1.593, 14.253], [-6.341, 1.528, 14.304], [-10.308, 3.356, 15.464], [-5.061, 3.356, 15.503], [-7.635, 3.38, 15.493], [-13.053, 3.345, 15.49], [-2.22, 3.33, 15.514], [-12.985, 0.008, 15.515], [-2.34, 0.051, 15.531], [-10.459, -0.004, 15.57], [-7.706, -0.005, 15.603], [-4.832, 0.026, 15.613], [-11.707, -1.695, 16.804], [-11.701, 1.722, 16.804], [-0.917, 1.672, 16.814], [-0.921, 5.025, 16.808], [-3.62, 1.759, 16.816], [-3.605, 4.953, 16.821], [-6.319, 1.676, 16.856], [-6.306, 5.034, 16.843], [-9.021, 1.705, 16.83], [-9.024, -1.672, 16.831], [-13.04, 3.347, 18.156], [-13.043, 0.018, 18.139], [-2.285, 0.025, 18.138], [-2.25, 3.347, 18.156], [-4.958, 0.023, 18.174], [-4.976, 3.354, 18.163], [-7.678, 0.012, 18.173], [-7.658, 3.357, 18.156], [-10.348, 0.016, 18.152], [-10.372, 3.351, 18.157], [-11.7, -1.63, 19.46], [-11.698, 1.665, 19.468], [-0.92, 1.678, 19.46], [-0.923, 5.022, 19.449], [-3.614, 1.684, 19.459], [-3.616, 5.018, 19.453], [-6.321, 1.684, 19.466], [-6.319, 5.017, 19.472], [-9.015, 1.693, 19.464], [-9.021, -1.656, 19.473], [-13.025, 3.344, 20.775], [-13.05, 0.025, 20.777], [-2.266, 0.012, 20.758], [-2.272, 3.358, 20.762], [-4.974, 0.019, 20.775], [-4.96, 3.351, 20.77], [-7.673, 0.023, 20.776], [-7.667, 3.346, 20.772], [-10.348, 0.023, 20.787], [-10.379, 3.344, 20.78], [-11.704, -1.634, 22.094], [-11.693, 1.67, 22.152], [-0.922, 1.678, 22.087], [-0.908, 5.022, 22.082], [-3.609, 1.677, 22.076], [-3.634, 5.023, 22.078], [-6.31, 1.687, 22.082], [-6.328, 5.014, 22.094], [-9.03, 1.692, 22.1], [-9.014, -1.654, 22.104]]}}, {"contact_face": "(001)", "contact_strains_percent": [-0.9, -4.7], "area_angstrom2": 102.5, "formula": "Ni78Si121Zn61", "electron_barrier_eV": 0.56, "hole_barrier_eV": 0.56, "interface_energy_J_per_m2": 0.21, "depth_of_the_deepest_atom_whose_bonding_differs_from_the_bulks_angstrom": 3.8, "k_mesh": [4, 2, 1], "largest_force_eV_per_angstrom": 0.045, "relaxation_settled": true, "thickest_mixed_layer_angstrom": 0.6, "contact_atoms": 139, "contact_atoms_over_3.6_angstrom_from_the_semiconductors": 80, "structure_from_the_learned_potential": {"lattice_angstrom": [[7.693, 0.0, 0.0], [0.0, 13.324, 0.0], [-0.384, -2.837, 37.411]], "species": ["Zn", "Zn", "Zn", "Zn", "Zn", "Zn", "Zn", "Zn", "Zn", "Zn", "Zn", "Zn", "Zn", "Zn", "Zn", "Ni", "Ni", "Ni", "Ni", "Ni", "Ni", "Ni", "Ni", "Ni", "Ni", "Ni", "Ni", "Ni", "Ni", "Ni", "Si", "Si", "Si", "Si", "Si", "Si", "Si", "Si", "Si", "Si", "Si", "Si", "Ni", "Ni", "Si", "Si", "Si", "Si", "Si", "Si", "Si", "Si", "Si", "Si", "Si", "Si", "Si", "Si", "Si", "Si", "Si", "Si", "Si", "Si", "Si", "Si", "Si", "Si", "Si", "Si", "Si", "Si", "Si", "Si", "Si", "Si", "Si", "Si", "Si", "Si", "Si", "Si", "Si", "Si", "Si", "Si", "Si", "Si", "Si", "Si", "Si", "Si", "Si", "Si", "Si", "Si", "Si", "Si", "Si", "Si", "Si", "Si", "Si", "Si", "Si", "Si", "Si", "Si", "Si", "Si", "Si", "Si", "Si", "Si", "Si", "Si", "Si", "Si", "Si", "Si", "Si", "Si", "Si", "Si", "Si", "Si", "Si", "Si", "Si", "Si", "Si", "Si", "Si", "Si", "Si", "Si", "Si", "Si", "Si", "Si", "Ni", "Zn", "Si", "Si", "Si", "Si", "Si", "Si", "Si", "Si", "Si", "Si", "Si", "Si", "Si", "Ni", "Ni", "Ni", "Ni", "Ni", "Ni", "Ni", "Ni", "Ni", "Ni", "Ni", "Ni", "Ni", "Ni", "Ni", "Zn", "Zn", "Zn", "Zn", "Zn", "Zn", "Zn", "Zn", "Zn", "Zn", "Zn", "Zn", "Zn", "Zn", "Zn", "Ni", "Ni", "Ni", "Ni", "Ni", "Ni", "Ni", "Ni", "Ni", "Ni", "Ni", "Ni", "Ni", "Ni", "Ni", "Zn", "Zn", "Zn", "Zn", "Zn", "Zn", "Zn", "Zn", "Zn", "Zn", "Zn", "Zn", "Zn", "Zn", "Zn", "Ni", "Ni", "Ni", "Ni", "Ni", "Ni", "Ni", "Ni", "Ni", "Ni", "Ni", "Ni", "Ni", "Ni", "Ni", "Zn", "Zn", "Zn", "Zn", "Zn", "Zn", "Zn", "Zn", "Zn", "Zn", "Zn", "Zn", "Zn", "Zn", "Zn", "Ni", "Ni", "Ni", "Ni", "Ni", "Ni", "Ni", "Ni", "Ni", "Ni", "Ni", "Ni", "Ni", "Ni", "Ni"], "cartesian_positions_angstrom": [[4.206, 8.243, -13.848], [6.783, 8.264, -13.843], [1.671, 8.278, -13.84], [6.777, 5.583, -13.764], [6.797, 10.944, -13.77], [4.227, 5.619, -13.73], [4.221, 10.94, -13.756], [1.674, 5.586, -13.722], [1.654, 10.919, -13.746], [4.231, 0.25, -13.608], [1.668, 2.938, -13.596], [6.798, 0.243, -13.59], [6.791, 2.931, -13.59], [4.235, 2.938, -13.583], [1.661, 0.239, -13.583], [5.489, 9.54, -12.21], [0.379, 6.962, -12.201], [2.914, 7.002, -12.007], [5.507, 7.032, -12.027], [2.95, 9.528, -12.064], [0.361, 9.507, -12.054], [2.981, 12.069, -11.89], [2.959, 4.451, -11.882], [0.394, 4.417, -11.858], [5.512, 12.116, -11.84], [5.526, 4.478, -11.862], [0.368, 12.003, -11.81], [5.518, 1.512, -11.749], [0.402, 1.673, -11.748], [2.952, 1.595, -11.77], [4.324, 8.389, -10.618], [1.496, 8.141, -10.66], [6.924, 5.895, -10.608], [6.636, 10.572, -10.606], [4.171, 5.839, -10.547], [6.756, 3.075, -10.543], [4.266, 3.043, -10.577], [1.654, 0.133, -10.6], [1.716, 3.161, -10.519], [1.779, 10.695, -10.545], [6.864, 0.13, -10.527], [4.192, 0.056, -10.496], [6.856, 8.209, -10.197], [4.303, 10.601, -10.076], [5.835, 9.957, -8.376], [7.612, 6.655, -8.371], [1.911, 7.738, -7.575], [5.774, 3.266, -8.326], [3.875, 6.595, -8.304], [1.912, 10.037, -8.279], [7.644, -0.005, -8.277], [3.872, 0.038, -8.192], [1.864, 3.329, -8.197], [3.87, 11.108, -7.53], [5.755, 7.756, -7.49], [1.894, 1.105, -7.465], [7.676, 11.114, -7.448], [3.841, 4.4, -7.452], [7.639, 4.46, -7.441], [5.78, 1.12, -7.4], [5.77, 7.773, -5.104], [1.923, 7.773, -5.104], [0.0, 11.104, -5.104], [5.77, 1.11, -5.104], [3.846, 11.104, -5.104], [1.923, 1.11, -5.104], [0.0, 4.442, -5.104], [3.846, 4.442, -5.104], [0.0, 8.883, -4.318], [3.846, 8.883, -4.318], [1.923, 12.214, -4.318], [0.0, 2.221, -4.318], [5.77, 12.214, -4.318], [3.846, 2.221, -4.318], [1.923, 5.552, -4.318], [5.77, 5.552, -4.318], [0.0, 8.883, -1.963], [3.846, 8.883, -1.963], [1.923, 12.214, -1.963], [0.0, 2.221, -1.963], [5.77, 12.214, -1.963], [3.846, 2.221, -1.963], [1.923, 5.552, -1.963], [5.77, 5.552, -1.963], [1.923, 9.993, -1.178], [5.77, 9.993, -1.178], [3.846, 13.324, -1.178], [1.923, 3.331, -1.178], [0.0, 0.0, -1.178], [5.77, 3.331, -1.178], [3.846, 6.662, -1.178], [0.0, 6.662, -1.178], [1.923, 9.993, 1.178], [5.77, 9.993, 1.178], [3.846, 13.324, 1.178], [1.923, 3.331, 1.178], [7.693, 13.324, 1.178], [5.77, 3.331, 1.178], [3.846, 6.662, 1.178], [7.693, 6.662, 1.178], [3.846, 11.104, 1.963], [0.0, 11.104, 1.963], [5.77, 1.11, 1.963], [3.846, 4.442, 1.963], [1.923, 1.11, 1.963], [0.0, 4.442, 1.963], [5.77, 7.773, 1.963], [1.923, 7.773, 1.963], [3.846, 11.104, 4.318], [7.693, 11.104, 4.318], [5.77, 1.11, 4.318], [3.846, 4.442, 4.318], [1.923, 1.11, 4.318], [7.693, 4.442, 4.318], [5.77, 7.773, 4.318], [1.923, 7.773, 4.318], [5.77, 12.214, 5.104], [1.923, 12.214, 5.104], [0.0, 2.221, 5.104], [5.77, 5.552, 5.104], [3.846, 2.221, 5.104], [1.923, 5.552, 5.104], [0.0, 8.883, 5.104], [3.846, 8.883, 5.104], [5.78, 12.226, 7.429], [7.668, 2.197, 7.411], [7.668, 8.866, 7.45], [3.828, 8.902, 7.539], [1.877, 12.227, 7.43], [3.823, 2.207, 7.49], [5.795, 5.578, 7.543], [1.848, 10.037, 8.282], [3.828, 13.292, 8.198], [7.669, 13.375, 8.353], [1.847, 3.314, 8.25], [5.804, 10.039, 8.277], [5.801, 3.327, 8.262], [3.831, 6.624, 8.347], [1.891, 5.565, 7.492], [7.734, 6.7, 8.475], [6.514, 5.59, 10.154], [3.848, 2.925, 10.265], [1.339, 10.573, 10.538], [3.841, 10.592, 10.576], [6.344, 10.528, 10.529], [3.849, 13.442, 10.524], [6.452, 13.442, 10.567], [1.228, 13.444, 10.569], [1.302, 2.94, 10.544], [3.851, 8.045, 10.596], [6.38, 3.049, 10.558], [6.382, 7.85, 10.615], [1.339, 8.004, 10.55], [1.106, 5.543, 10.629], [3.94, 5.505, 10.552], [-0.01, 11.929, 11.802], [5.138, 12.026, 11.825], [5.139, 1.534, 11.809], [2.553, 12.042, 11.836], [5.129, 9.31, 12.083], [-0.012, 9.277, 11.894], [-0.015, 1.586, 11.836], [2.559, 1.516, 11.824], [2.555, 4.22, 11.95], [2.556, 9.33, 12.097], [-0.022, 4.198, 12.033], [2.568, 6.731, 12.049], [5.11, 6.72, 12.11], [-0.011, 6.758, 12.205], [5.131, 4.213, 12.02], [6.407, 13.431, 13.608], [6.414, 10.758, 13.703], [3.843, 13.444, 13.616], [1.27, 13.435, 13.61], [3.842, 10.779, 13.711], [1.261, 10.763, 13.705], [3.838, 2.773, 13.673], [1.282, 2.775, 13.699], [6.395, 2.763, 13.716], [1.272, 8.082, 13.83], [3.837, 8.063, 13.835], [6.402, 8.09, 13.845], [1.286, 5.408, 13.835], [6.396, 5.41, 13.834], [3.829, 5.408, 13.831], [-0.006, 1.408, 15.329], [-0.007, 12.118, 15.327], [-0.006, 9.462, 15.414], [-0.006, 6.747, 15.46], [-0.006, 4.048, 15.423], [5.117, 1.411, 15.334], [5.124, 12.123, 15.326], [5.122, 9.464, 15.397], [5.118, 6.742, 15.467], [5.117, 4.047, 15.424], [2.561, 1.415, 15.329], [2.556, 12.124, 15.325], [2.554, 9.461, 15.39], [2.557, 6.745, 15.468], [2.559, 4.045, 15.425], [1.274, 2.709, 17.059], [1.276, 13.419, 17.022], [1.278, 10.803, 17.033], [1.276, 8.124, 17.073], [1.273, 5.394, 17.093], [6.404, 2.71, 17.058], [6.404, 13.419, 17.023], [6.402, 10.803, 17.034], [6.402, 8.123, 17.072], [6.404, 5.394, 17.092], [3.84, 2.709, 17.062], [3.839, 13.418, 17.023], [3.839, 10.802, 17.028], [3.839, 8.128, 17.07], [3.839, 5.393, 17.096], [-0.006, 1.381, 18.728], [-0.005, 12.102, 18.716], [-0.006, 9.476, 18.711], [-0.008, 6.774, 18.717], [-0.008, 4.043, 18.733], [5.124, 1.38, 18.73], [5.122, 12.101, 18.718], [5.121, 9.476, 18.711], [5.122, 6.775, 18.717], [5.123, 4.043, 18.734], [2.557, 1.38, 18.729], [2.559, 12.101, 18.717], [2.559, 9.476, 18.71], [2.557, 6.776, 18.717], [2.556, 4.043, 18.733], [1.274, 2.699, 20.39], [1.279, 13.387, 20.427], [1.278, 10.791, 20.409], [1.276, 8.143, 20.361], [1.274, 5.418, 20.352], [6.406, 2.7, 20.392], [6.406, 13.387, 20.427], [6.407, 10.791, 20.407], [6.404, 8.141, 20.363], [6.404, 5.419, 20.355], [3.84, 2.698, 20.386], [3.84, 13.387, 20.427], [3.839, 10.791, 20.409], [3.839, 8.142, 20.362], [3.839, 5.421, 20.351], [0.0, 1.377, 22.087], [-0.0, 12.076, 22.146], [-0.001, 9.465, 22.064], [-0.005, 6.786, 21.975], [-0.001, 4.06, 22.002], [5.119, 1.377, 22.09], [5.127, 12.079, 22.141], [5.124, 9.464, 22.054], [5.119, 6.789, 21.983], [5.119, 4.06, 21.984], [2.563, 1.383, 22.096], [2.56, 12.08, 22.144], [2.556, 9.462, 22.068], [2.557, 6.789, 21.977], [2.555, 4.056, 21.986]]}, "structure_relaxed_in_r2scan": {"lattice_angstrom": [[7.693, 0.0, 0.0], [0.0, 13.324, 0.0], [-0.389, -2.836, 37.466]], "species": ["Zn", "Zn", "Zn", "Zn", "Zn", "Zn", "Zn", "Zn", "Zn", "Zn", "Zn", "Zn", "Zn", "Zn", "Zn", "Ni", "Ni", "Ni", "Ni", "Ni", "Ni", "Ni", "Ni", "Ni", "Ni", "Ni", "Ni", "Ni", "Ni", "Ni", "Si", "Si", "Si", "Si", "Si", "Si", "Si", "Si", "Si", "Si", "Si", "Si", "Ni", "Ni", "Si", "Si", "Si", "Si", "Si", "Si", "Si", "Si", "Si", "Si", "Si", "Si", "Si", "Si", "Si", "Si", "Si", "Si", "Si", "Si", "Si", "Si", "Si", "Si", "Si", "Si", "Si", "Si", "Si", "Si", "Si", "Si", "Si", "Si", "Si", "Si", "Si", "Si", "Si", "Si", "Si", "Si", "Si", "Si", "Si", "Si", "Si", "Si", "Si", "Si", "Si", "Si", "Si", "Si", "Si", "Si", "Si", "Si", "Si", "Si", "Si", "Si", "Si", "Si", "Si", "Si", "Si", "Si", "Si", "Si", "Si", "Si", "Si", "Si", "Si", "Si", "Si", "Si", "Si", "Si", "Si", "Si", "Si", "Si", "Si", "Si", "Si", "Si", "Si", "Si", "Si", "Si", "Si", "Si", "Si", "Si", "Ni", "Zn", "Si", "Si", "Si", "Si", "Si", "Si", "Si", "Si", "Si", "Si", "Si", "Si", "Si", "Ni", "Ni", "Ni", "Ni", "Ni", "Ni", "Ni", "Ni", "Ni", "Ni", "Ni", "Ni", "Ni", "Ni", "Ni", "Zn", "Zn", "Zn", "Zn", "Zn", "Zn", "Zn", "Zn", "Zn", "Zn", "Zn", "Zn", "Zn", "Zn", "Zn", "Ni", "Ni", "Ni", "Ni", "Ni", "Ni", "Ni", "Ni", "Ni", "Ni", "Ni", "Ni", "Ni", "Ni", "Ni", "Zn", "Zn", "Zn", "Zn", "Zn", "Zn", "Zn", "Zn", "Zn", "Zn", "Zn", "Zn", "Zn", "Zn", "Zn", "Ni", "Ni", "Ni", "Ni", "Ni", "Ni", "Ni", "Ni", "Ni", "Ni", "Ni", "Ni", "Ni", "Ni", "Ni", "Zn", "Zn", "Zn", "Zn", "Zn", "Zn", "Zn", "Zn", "Zn", "Zn", "Zn", "Zn", "Zn", "Zn", "Zn", "Ni", "Ni", "Ni", "Ni", "Ni", "Ni", "Ni", "Ni", "Ni", "Ni", "Ni", "Ni", "Ni", "Ni", "Ni"], "cartesian_positions_angstrom": [[4.2, 8.232, -13.876], [6.778, 8.26, -13.875], [1.673, 8.272, -13.875], [6.774, 5.569, -13.796], [6.795, 10.955, -13.802], [4.234, 5.608, -13.76], [4.223, 10.942, -13.791], [1.676, 5.582, -13.755], [1.647, 10.923, -13.778], [4.234, 0.261, -13.634], [1.67, 2.934, -13.631], [6.797, 0.242, -13.611], [6.799, 2.935, -13.617], [4.24, 2.948, -13.601], [1.662, 0.234, -13.593], [5.477, 9.546, -12.238], [0.369, 6.962, -12.226], [2.907, 6.995, -12.022], [5.513, 7.04, -12.038], [2.942, 9.524, -12.081], [0.346, 9.493, -12.086], [2.995, 12.054, -11.92], [2.959, 4.446, -11.891], [0.403, 4.429, -11.86], [5.501, 12.116, -11.827], [5.538, 4.491, -11.856], [0.352, 11.974, -11.819], [5.52, 1.512, -11.768], [0.406, 1.688, -11.788], [2.952, 1.624, -11.808], [4.313, 8.381, -10.652], [1.485, 8.138, -10.693], [6.93, 5.903, -10.613], [6.632, 10.566, -10.634], [4.181, 5.822, -10.564], [6.766, 3.06, -10.544], [4.264, 3.043, -10.57], [1.668, 0.126, -10.678], [1.713, 3.135, -10.534], [1.767, 10.711, -10.566], [6.88, 0.147, -10.545], [4.175, 0.096, -10.52], [6.836, 8.235, -10.184], [4.302, 10.582, -10.058], [5.854, 9.93, -8.395], [7.621, 6.633, -8.361], [1.907, 7.749, -7.576], [5.762, 3.273, -8.336], [3.874, 6.58, -8.309], [1.898, 10.048, -8.298], [7.608, 0.022, -8.276], [3.861, 0.048, -8.204], [1.862, 3.314, -8.199], [3.871, 11.106, -7.541], [5.76, 7.74, -7.48], [1.875, 1.093, -7.461], [7.662, 11.132, -7.451], [3.836, 4.389, -7.443], [7.633, 4.439, -7.434], [5.757, 1.137, -7.386], [5.77, 7.773, -5.104], [1.923, 7.773, -5.104], [0.0, 11.104, -5.104], [5.77, 1.11, -5.104], [3.846, 11.104, -5.104], [1.923, 1.11, -5.104], [0.0, 4.442, -5.104], [3.846, 4.442, -5.104], [0.0, 8.883, -4.318], [3.846, 8.883, -4.318], [1.923, 12.214, -4.318], [0.0, 2.221, -4.318], [5.77, 12.214, -4.318], [3.846, 2.221, -4.318], [1.923, 5.552, -4.318], [5.77, 5.552, -4.318], [0.0, 8.883, -1.963], [3.846, 8.883, -1.963], [1.923, 12.214, -1.963], [0.0, 2.221, -1.963], [5.77, 12.214, -1.963], [3.846, 2.221, -1.963], [1.923, 5.552, -1.963], [5.77, 5.552, -1.963], [1.923, 9.993, -1.178], [5.77, 9.993, -1.178], [3.846, 13.324, -1.178], [1.923, 3.331, -1.178], [0.0, 0.0, -1.178], [5.77, 3.331, -1.178], [3.846, 6.662, -1.178], [0.0, 6.662, -1.178], [1.923, 9.993, 1.178], [5.77, 9.993, 1.178], [3.846, 13.324, 1.178], [1.923, 3.331, 1.178], [7.693, 13.324, 1.178], [5.77, 3.331, 1.178], [3.846, 6.662, 1.178], [7.693, 6.662, 1.178], [3.846, 11.104, 1.963], [0.0, 11.104, 1.963], [5.77, 1.11, 1.963], [3.846, 4.442, 1.963], [1.923, 1.11, 1.963], [0.0, 4.442, 1.963], [5.77, 7.773, 1.963], [1.923, 7.773, 1.963], [3.846, 11.104, 4.318], [7.693, 11.104, 4.318], [5.77, 1.11, 4.318], [3.846, 4.442, 4.318], [1.923, 1.11, 4.318], [7.693, 4.442, 4.318], [5.77, 7.773, 4.318], [1.923, 7.773, 4.318], [5.77, 12.214, 5.104], [1.923, 12.214, 5.104], [0.0, 2.221, 5.104], [5.77, 5.552, 5.104], [3.846, 2.221, 5.104], [1.923, 5.552, 5.104], [0.0, 8.883, 5.104], [3.846, 8.883, 5.104], [5.792, 12.238, 7.42], [7.676, 2.166, 7.403], [7.672, 8.881, 7.437], [3.832, 8.914, 7.518], [1.88, 12.237, 7.42], [3.829, 2.214, 7.496], [5.815, 5.597, 7.546], [1.854, 10.047, 8.269], [3.836, 13.29, 8.2], [7.682, 13.353, 8.364], [1.831, 3.322, 8.248], [5.805, 10.05, 8.263], [5.83, 3.33, 8.259], [3.841, 6.648, 8.358], [1.903, 5.578, 7.485], [7.773, 6.733, 8.488], [6.532, 5.562, 10.12], [3.839, 2.919, 10.293], [1.336, 10.585, 10.539], [3.842, 10.584, 10.594], [6.347, 10.55, 10.527], [3.847, 13.424, 10.539], [6.428, 13.445, 10.559], [1.244, 13.446, 10.562], [1.28, 2.928, 10.541], [3.852, 8.041, 10.646], [6.388, 3.018, 10.55], [6.385, 7.839, 10.639], [1.335, 7.993, 10.579], [1.12, 5.544, 10.675], [3.913, 5.519, 10.562], [-0.011, 11.93, 11.804], [5.136, 12.029, 11.839], [5.125, 1.535, 11.829], [2.553, 12.045, 11.845], [5.146, 9.319, 12.092], [-0.01, 9.274, 11.888], [-0.022, 1.581, 11.823], [2.561, 1.517, 11.841], [2.548, 4.193, 11.967], [2.55, 9.344, 12.109], [-0.04, 4.188, 12.03], [2.562, 6.716, 12.077], [5.118, 6.689, 12.122], [-0.027, 6.748, 12.241], [5.123, 4.202, 12.013], [6.406, 13.424, 13.618], [6.421, 10.762, 13.724], [3.842, 13.439, 13.63], [1.268, 13.428, 13.609], [3.844, 10.776, 13.715], [1.256, 10.766, 13.72], [3.838, 2.768, 13.698], [1.272, 2.762, 13.709], [6.395, 2.75, 13.727], [1.272, 8.086, 13.841], [3.841, 8.062, 13.838], [6.397, 8.092, 13.858], [1.282, 5.392, 13.85], [6.392, 5.393, 13.854], [3.825, 5.388, 13.848], [-0.004, 1.398, 15.353], [-0.006, 12.13, 15.343], [-0.007, 9.456, 15.434], [-0.008, 6.749, 15.467], [-0.007, 4.039, 15.446], [5.118, 1.403, 15.355], [5.116, 12.118, 15.343], [5.118, 9.466, 15.418], [5.112, 6.74, 15.476], [5.119, 4.038, 15.447], [2.553, 1.408, 15.346], [2.557, 12.122, 15.34], [2.554, 9.464, 15.404], [2.558, 6.747, 15.473], [2.551, 4.029, 15.451], [1.271, 2.704, 17.092], [1.278, 13.414, 17.047], [1.275, 10.798, 17.05], [1.275, 8.118, 17.095], [1.272, 5.398, 17.109], [6.402, 2.707, 17.083], [6.402, 13.412, 17.043], [6.405, 10.8, 17.051], [6.401, 8.112, 17.093], [6.401, 5.4, 17.11], [3.838, 2.706, 17.088], [3.836, 13.415, 17.044], [3.836, 10.797, 17.057], [3.835, 8.121, 17.09], [3.836, 5.394, 17.112], [-0.011, 1.373, 18.743], [-0.008, 12.099, 18.733], [-0.009, 9.471, 18.726], [-0.007, 6.771, 18.738], [-0.014, 4.053, 18.746], [5.122, 1.376, 18.744], [5.125, 12.102, 18.732], [5.122, 9.47, 18.721], [5.117, 6.772, 18.739], [5.12, 4.051, 18.746], [2.557, 1.379, 18.747], [2.556, 12.096, 18.733], [2.556, 9.47, 18.726], [2.554, 6.773, 18.736], [2.556, 4.048, 18.746], [1.269, 2.701, 20.388], [1.275, 13.384, 20.438], [1.278, 10.786, 20.413], [1.273, 8.142, 20.38], [1.272, 5.416, 20.371], [6.403, 2.7, 20.399], [6.407, 13.384, 20.44], [6.401, 10.79, 20.416], [6.401, 8.137, 20.378], [6.399, 5.418, 20.369], [3.84, 2.698, 20.394], [3.838, 13.382, 20.432], [3.84, 10.788, 20.418], [3.836, 8.141, 20.373], [3.835, 5.421, 20.371], [0.001, 1.376, 22.101], [0.0, 12.067, 22.167], [-0.006, 9.478, 22.078], [-0.011, 6.782, 21.998], [-0.009, 4.054, 22.02], [5.114, 1.364, 22.101], [5.125, 12.086, 22.168], [5.118, 9.472, 22.074], [5.114, 6.792, 22.008], [5.115, 4.057, 22.002], [2.56, 1.378, 22.107], [2.557, 12.08, 22.16], [2.554, 9.473, 22.093], [2.552, 6.796, 21.999], [2.552, 4.044, 21.996]]}}], "notes_on_the_results": {"notes": ["in 1 of its 4 cells the two crystals have mixed, so the interface isn't abrupt: the barrier there is that of the mixed layer found, and not of the contact's own crystal and face, and the interface energy includes the heat of that reaction, as far as this thin cell and short search let it go", "the search could add or remove atoms at the chemical potentials given, as if from a reservoir, and the interface energy includes what that gained; had the two crystals been their only source, with pure elements left over, the same cells would give 0.42 J/m², or less if those elements reacted in turn"]}, "run_times": ["structure search with the learned potential PET-MAD, 8 runs (116 to 260 atoms): 777 to 2,673 s each on 16 vCPUs (AMD EPYC).", "r²SCAN relaxation in our DFT code, 3 runs (132 to 218 atoms): 136 to 324 s each on 16 vCPUs (AMD EPYC).", "r²SCAN single point in our DFT code (132 atoms): 517 s on 16 vCPUs (AMD EPYC).", "r²SCAN single point in our DFT code, 2 runs (184 to 218 atoms): 237 to 328 s each on 16 vCPUs (AMD EPYC, Intel Xeon).", "r²SCAN relaxation in our DFT code (260 atoms): 146 s on 60 vCPUs (AMD EPYC).", "r²SCAN single point in our DFT code (260 atoms): 391 s on 60 vCPUs (Intel Xeon)."]}